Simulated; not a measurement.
{"formula": "Mn(HSO4)2", "space_group": "P2_1/c", "property": "band gap", "method": {"name": "HSE06, without phonons or spin–orbit coupling", "program": "dft", "known_error": "We have no test on such salts of divalent manganese, and in our tests on ten ionic halides without moments, to which it gave 4 to 6 eV, HSE06 was 1.1 to 2.6 eV narrower than the measured band gap."}, "notes": ["Excitations within a partly filled d shell can absorb light far below this gap.", "Coordinates of k are in the reciprocal axes of the conventional cell.", "The remaining notes are on the crystal's structure and ground state.", "r²SCAN+U can choose the wrong magnetic order, or give one to a crystal that really has none."], "structure": {"cell": {"a": 5.043, "b": 8.433, "c": 8.273, "beta": 116.54}, "sites": [["Mn", "2a", 0, 0, 0], ["H", "4e", 0.4341, 0.0166, 0.6514], ["S", "4e", 0.3367, 0.6788, 0.2751], ["O", "4e", 0.0841, 0.6254, 0.3008], ["O", "4e", 0.3055, 0.6549, 0.7171], ["O", "4e", 0.3342, 0.5871, 0.1104], ["O", "4e", 0.38, 0.1507, 0.0682]], "relaxed_in": "r²SCAN+U (U = 1.7 eV on Mn)", "starting_structure": "a calculated one from the Materials Project"}, "values": {"band_gap_eV": 6.36, "gap_type": "indirect", "valence_top_at": "zone-boundary point k = (0.5, 0.5, 0)", "conduction_bottom_at": "Γ", "least_direct_gap_eV": 6.51, "least_direct_gap_at": "Γ", "sizes_of_the_largest_moments_within_atomic_spheres_μB": {"Mn": 4.3}}, "ground_state": {"method": "r²SCAN+U", "program": "dft", "energy_above_hull_meV_per_atom": 0, "band_gap_eV": 5.24, "magnetic_order": "antiferromagnetic"}, "run_times": {"this_property": ["HSE06 single point with band energies (26 atoms, 20 k-points, bands at 7 k-points, spin-polarised): 64 s on 16 vCPUs (AMD EPYC)."]}}